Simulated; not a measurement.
{"formula": "Cu6OF11", "space_group": "P1", "property": "electric field gradients and quadrupole couplings", "method": {"name": "r²SCAN", "program": "dft", "known_error": "In our tests on 74 crystals, none a known magnet or with a U, 83 quadrupole couplings lay typically 10% from the measured ones, but small ones can be far off, and in four salts with nearly degenerate d orbitals Fe's Mössbauer splittings were mostly 1.6 to 3 times too large."}, "notes": ["The gradients are for atoms at rest. Vzz is the tensor's principal value of largest size. A coupling is the size of eQVzz/h, for the isotope's tabulated quadrupole moment Q (Stone, IAEA, INDC(NDS)-0833, 2021). A site's number counts its element's sites in the structure's order.", "The gradients are those of the magnetic state, whose order, uneven filling of the orbitals or slight distortion can give a site a gradient or an asymmetry that the structure's symmetry forbids. Where it makes a site's atoms differ, the largest is given. An NQR line leaves out the hyperfine field of that order, which would split it.", "The remaining notes are on the crystal's structure and ground state.", "Without a U, r²SCAN can turn an insulating oxide or halide with moments into a metal.", "r²SCAN can give a metal moments that are too large, or that the real one lacks, and can choose the wrong order."], "caution": "Some of these results are doubtful; see the notes after them.", "values": {"sites": {"Cu1": {"Vzz_1e21_V_per_m2": -20.3, "asymmetry": 0.08, "Vzz_axis": "at 89° to its shortest bond (to F)", "isotope": "63Cu", "quadrupole_coupling_size_MHz": 108, "highest_NQR_line_MHz": 54.1}, "Cu2": {"Vzz_1e21_V_per_m2": -19.7, "asymmetry": 0.08, "Vzz_axis": "at 89° to its shortest bond (to F)", "isotope": "63Cu", "quadrupole_coupling_size_MHz": 105, "highest_NQR_line_MHz": 52.5}, "Cu3": {"Vzz_1e21_V_per_m2": -21.0, "asymmetry": 0.02, "Vzz_axis": "at 88° to its shortest bond (to F)", "isotope": "63Cu", "quadrupole_coupling_size_MHz": 112, "highest_NQR_line_MHz": 55.9}, "Cu4": {"Vzz_1e21_V_per_m2": -21.2, "asymmetry": 0.02, "Vzz_axis": "at 88° to its shortest bond (to F)", "isotope": "63Cu", "quadrupole_coupling_size_MHz": 113, "highest_NQR_line_MHz": 56.3}, "Cu5": {"Vzz_1e21_V_per_m2": -4.24, "asymmetry": 0.18, "Vzz_axis": "at 82° to its shortest bond (to F)", "isotope": "63Cu", "quadrupole_coupling_size_MHz": 22.5, "highest_NQR_line_MHz": 11.3}, "Cu6": {"Vzz_1e21_V_per_m2": -18.2, "asymmetry": 0.27, "Vzz_axis": "at 88° to its shortest bond (to O)", "isotope": "63Cu", "quadrupole_coupling_size_MHz": 97.0, "highest_NQR_line_MHz": 49.1}, "O": {"Vzz_1e21_V_per_m2": -17.3, "asymmetry": 0.39, "isotope": "17O", "quadrupole_coupling_size_MHz": 10.7, "highest_NQR_line_MHz": 3.12}, "F1": {"Vzz_1e21_V_per_m2": 11.4, "asymmetry": 0.86}, "F2": {"Vzz_1e21_V_per_m2": 11.4, "asymmetry": 0.85}, "F3": {"Vzz_1e21_V_per_m2": 12.8, "asymmetry": 0.74}, "F4": {"Vzz_1e21_V_per_m2": 11.7, "asymmetry": 0.77}, "F5": {"Vzz_1e21_V_per_m2": 12.2, "asymmetry": 0.75}, "F6": {"Vzz_1e21_V_per_m2": 12.4, "asymmetry": 0.77}, "F7": {"Vzz_1e21_V_per_m2": 11.8, "asymmetry": 0.75}, "F8": {"Vzz_1e21_V_per_m2": 12.4, "asymmetry": 0.81}, "F9": {"Vzz_1e21_V_per_m2": 11.5, "asymmetry": 0.85}, "F10": {"Vzz_1e21_V_per_m2": 11.3, "asymmetry": 0.88}, "F11": {"Vzz_1e21_V_per_m2": 11.2, "asymmetry": 0.93}}}, "structure": {"cell": {"a": 3.235, "b": 6.376, "c": 10.297, "alpha": 108.02, "beta": 93.79, "gamma": 93.58}, "sites": [["Cu", "1a", 0, 0, 0], ["Cu", "1a", 0.0038, 0.3339, 0.6645], ["Cu", "1a", 0.4979, 0.8354, 0.6655], ["Cu", "1a", 0.5026, 0.4996, 0.9986], ["Cu", "1a", 0.516, 0.1456, 0.3313], ["Cu", "1a", 0.9948, 0.6795, 0.3322], ["O", "1a", 0.0081, 0.9641, 0.3228], ["F", "1a", 0.0393, 0.6275, 0.6592], ["F", "1a", 0.0423, 0.2927, 0.9925], ["F", "1a", 0.4487, 0.7494, 0.4699], ["F", "1a", 0.4619, 0.4087, 0.8024], ["F", "1a", 0.4645, 0.0755, 0.135], ["F", "1a", 0.5461, 0.2589, 0.5266], ["F", "1a", 0.5423, 0.9237, 0.8611], ["F", "1a", 0.5403, 0.5904, 0.1944], ["F", "1a", 0.9594, 0.0417, 0.6721], ["F", "1a", 0.9632, 0.7047, 1.003], ["F", "1a", 0.9846, 0.3761, 0.3351]], "relaxed_in": "r²SCAN", "starting_structure": "a calculated one from the Materials Project"}, "ground_state": {"method": "r²SCAN", "program": "dft", "energy_above_hull_meV_per_atom": 44, "magnetic_order": "ferrimagnetic", "kind_of_order_is_decided_in_this_method": false}, "notes_on_the_results": {"notes": ["By Löwdin's projections, Cu1's d orbitals hold 9.18 electrons, and dxy + dx²−y² − (dxz + dyz)/2 − dz² is −0.72, with z along the axis of Vzz; Cu3's d orbitals hold 9.18 electrons, and dxy + dx²−y² − (dxz + dyz)/2 − dz² is −0.72, with z along the axis of Vzz; Cu4's d orbitals hold 9.17 electrons, and dxy + dx²−y² − (dxz + dyz)/2 − dz² is −0.71, with z along the axis of Vzz. These counts move charge from anions to cations, so they compare only between sites with like neighbours, and to about 0.03 electron. A positive imbalance makes Vzz more positive, but uneven p orbitals, which aren't counted, often outweigh it.", "At O, F1, F2, F3, F4, F5, F6, F7, F8, F9, F10 and F11, a coarser mesh of k-points may change the gradient by up to a quarter, or by 0.04 × 10²¹ V/m² where it is small.", "Where the asymmetry is near 1, Vzz's sign and axis say little.", "The remaining notes are on the crystal's structure and ground state.", "Another structure of this formula, one from the Materials Project in space group P1 too but with its atoms arranged differently, lies 5 meV per atom below the crystal.", "The magnetic order is undecided, since the lowest states are too close to rank with confidence.", "The gap depends on the order: in r²SCAN and on the same k-points, another state, with opposed spins and no net moment, has a gap of 0.23 eV.", "Against the structure on which the magnetic orders were first compared, the lowest one's relaxation strains the crystal by up to 1.1% and shifts atoms by up to 0.14 Å."]}, "run_times": {"this_property": ["r²SCAN single point with electric field gradients, 2 runs (18 atoms, spin-polarised): 7.7 min (504 k-points) and 15 min (1,080 k-points) on 16 vCPUs (Intel Xeon).", "r²SCAN single point (18 atoms, 576 k-points, spin-polarised): 6.1 min on 16 vCPUs (Intel Xeon).", "Together these used 7.6 vCPU-hours."]}}